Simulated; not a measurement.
{"formula": "LaCoSeO6", "space_group": "P312", "property": "Bader charges", "method": {"name": "r²SCAN+U (U = 2.3 eV on Co), with Bader's analysis of the density", "program": "our DFT code", "known_error": "In our tests on over 100 crystals, our DFT code's and VASP's mean charges of an element differed by 0.01 e in the median, and by about 0.3 e at most, in perchlorates, where our DFT code's match a calculation with all the electrons."}, "notes": ["A Bader charge is not an oxidation state: in a salt it's usually smaller, and in an alloy it also counts how the atoms share the space.", "Our own script averages the atoms' charges, and gives any maximum of the density on a bond between two like atoms of a non-metal or metalloid to those atoms.", "The remaining notes are on the crystal's structure and ground state.", "In a compound of low-spin Fe, Co or Ni without moments, the gap in r²SCAN+U can be too wide as well as too narrow."], "structure": {"cell": {"a": 4.898, "c": 5.225}, "sites": [["La", "1a", 0, 0, 0], ["Co", "1d", "1/3", "2/3", 0.5], ["Se", "1f", "2/3", "1/3", 0.5], ["O", "6l", 0.383, 0.0144, 0.6968]], "relaxed_in": "r²SCAN+U (U = 2.3 eV on Co)", "starting_structure": "a guess, made by putting other elements into another crystal's structure, and relaxing or resizing it with learned potentials"}, "values": {"mean_charges_e": {"La": 2.31, "Co": 1.54, "Se": 2.9, "O": -1.13}, "mean_basin_volumes_Å3": {"La": 18.9, "Co": 7.2, "Se": 6.3, "O": 12.7}}, "ground_state": {"method": "r²SCAN+U", "program": "our DFT code", "energy_above_hull_meV_per_atom": 38, "magnetic_order": "none"}, "run_times": {"this_property": ["Our DFT code, r²SCAN+U single point with Bader charges (9 atoms, 448 k-points): 30 s on 4 vCPUs (AMD EPYC)."]}}